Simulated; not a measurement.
{"formula": "MgAu2Ga", "space_group": "P6_3/mmc", "property": "electron–phonon coupling and superconductivity", "method": {"name": "Harmonic phonons and their coupling to the electrons by linear response in PBEsol, with spin–orbit coupling, and then the isotropic Eliashberg equations, with an assumed μ* of 0.13, the conventional value (arXiv:cond-mat/9604124), which we take at the phonons' root mean square energy", "program": "dft", "known_error": "In our tests on 11 heavy superconductors it gave 0.4 to 3.4 times the measured transition temperatures, and typically 0.8 times."}, "notes": ["The mesh of phonons stands for a supercell 13 Å wide. The electrons' smearing of 0.4 eV, with which the phonons were calculated, can hide a weak charge-density wave. For the sums over the Fermi surface, the phonons and their coupling were interpolated onto a much denser mesh.", "A transition temperature of zero means that none was found down to 0.1 K.", "It's in PBEsol since the DFT code's linear response in r²SCAN doesn't take spin–orbit coupling."], "caution": "Some of these results are doubtful; see the notes after them.", "structure": {"cell": {"a": 4.387, "c": 8.682}, "sites": [["Mg", "2c", "1/3", "2/3", 0.25], ["Au", "4f", "1/3", "2/3", 0.5897], ["Ga", "2a", 0, 0, 0]], "relaxed_in": "r²SCAN", "starting_structure": "a measured one from the Crystallography Open Database"}, "values": {"electron_phonon_coupling_lambda": 0.29, "lambda_by_the_element_that_moves": {"Mg": 0.04, "Au": 0.18, "Ga": 0.07}, "three_lowest_branches_share_of_lambda_percent": 20, "most_strongly_coupled_share_of_the_zone_that_gives_half_of_lambda_percent": 45, "superconducting_temperature_K": 0.0, "superconducting_temperature_at_other_mu_star_K": {"0.10": 0, "0.16": 0}, "superconducting_temperature_anisotropic_K": 0.0, "sommerfeld_coefficient_with_phonon_enhancement_mJ_per_K2_per_mol_of_formula_units": 2.7, "states_of_both_spins_at_fermi_level_per_eV_per_atom": 0.22, "plasma_energy_eV": 6.1, "root_mean_square_fermi_speed_1e6_m_per_s": 1.07, "coupling_weighted_logarithmic_mean_phonon_energy_meV": 10, "coupling_weighted_root_mean_square_phonon_energy_meV": 14, "lambda_times_mean_square_phonon_energy_meV2": 58, "phonon_energy_below_which_half_of_lambda_lies_meV": 9.0, "highest_phonon_energy_meV": 30}, "ground_state": {"method": "r²SCAN", "program": "dft", "energy_above_hull_meV_per_atom": 0, "magnetic_order": "none"}, "notes_on_the_results": {"notes": ["The values aren't for the structure given, but for the one to which it relaxes again in PBEsol without spin–orbit coupling, where its volume is 1.3% smaller.", "With an eighth of the points on the mesh for the Fermi surface, λ comes out 1% higher. The full mesh's density of states is within 3% of the converged one. The phonons' own mesh wasn't refined. At q = (0.5, 0, 0) and q = (0.5, 0, 0.5) in the reciprocal axes of the cell that is given, where a distortion would double the primitive cell, the phonons are merely interpolated, so an instability there could be missed."]}, "run_times": {"this_property": ["PBEsol single point, 2 runs (8 atoms): 5 s (81 k-points) and 11 s (726 k-points) on 4 vCPUs (AMD EPYC).", "PBEsol relaxation (8 atoms, 405 k-points, 6 steps): 16 s on 4 vCPUs (AMD EPYC).", "PBEsol+SOC DFPT electron–phonon coupling with its ground state, Boltzmann resistivity and Eliashberg equations (8 atoms, 486 k-points, 18-point q-mesh, 9,216-point fine k- and q-mesh): 2.0 h on 60 vCPUs (AMD EPYC).", "Together these used 119 vCPU-hours."]}}